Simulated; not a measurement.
{"formula": "SrNiAsH", "space_group": "P4/nmm", "property": "plasma frequency and Fermi velocity", "method": {"name": "r²SCAN", "program": "The DFT code and BoltzTraP2 26.3.1", "known_error": "In our tests on 28 metals, its plasma frequencies missed the measured ones by 13% in the median and were mostly too high, most of all in the magnets Fe and FeSn, at 1.7 and 2.6 times the measured."}, "notes": ["BoltzTraP2 interpolated the bands from 354 irreducible k-points. The sums over the Fermi surface are at 300 K, without spin–orbit coupling. The plasma frequency is Drude's, unscreened. All electrons are taken to have one mean free path λ, which isn't calculated. Correlations that make electrons heavier are left out."], "structure": {"origin_choice": 2, "cell": {"a": 4.093, "c": 8.221}, "sites": [["Sr", "2c", 0.25, 0.25, 0.3341], ["Ni", "2a", 0.75, 0.25, 0], ["As", "2c", 0.25, 0.25, 0.8614], ["H", "2b", 0.75, 0.25, 0.5]], "relaxed_in": "r²SCAN", "starting_structure": "a calculated one from the Alexandria database"}, "values": {"plasma_frequency_eV": 3.87, "rms_fermi_velocity_1e5_m_per_s": 4.86, "resistivity_times_mean_free_path_1e-16_ohm_m2": 16.4, "lowest_plasma_frequency_eV": 0.72, "highest_plasma_frequency_eV": 4.72, "resistivity_times_mean_free_path_along_best_axis_1e-16_ohm_m2": 11.1, "resistivity_times_mean_free_path_along_worst_axis_1e-16_ohm_m2": 332}, "ground_state": {"method": "r²SCAN", "program": "dft", "energy_above_hull_meV_per_atom": 0, "magnetic_order": "none"}, "notes_on_the_results": {"notes": ["The plasma frequency is 4.72 eV in the ab plane and 0.72 along c, with a root mean square of 3.87. On their own k-mesh, these sums have 0.42 states per eV and atom at the Fermi level.", "The resistivity times λ is 11.1 × 10⁻¹⁶ Ω m² in the ab plane and 332 along c, with a harmonic mean of 16.4."]}, "run_times": {"this_property": ["r²SCAN single point with band energies, 2 runs (8 atoms, 300 k-points): 17 s (bands at 65 k-points) and 18 s (bands at 147 k-points) on 4 vCPUs (Intel Xeon).", "r²SCAN single point with band energies, 3 runs (8 atoms, 300 k-points): from 9 s (bands at 354 k-points) to 12 s (bands at 320 k-points) on 16 vCPUs (Intel Xeon), summing to 32 s.", "BoltzTraP2, band interpolation and Boltzmann transport, 3 runs (8 atoms, 4 bands): from 3 s (65 irreducible k-points) to 3 s (354 irreducible k-points) on 4 vCPUs (Intel Xeon), summing to 9 s.", "Together these used 11 vCPU-minutes."]}}